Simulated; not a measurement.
{"formula": "Ti2CrRh", "space_group": "P4/mmm", "property": "electron–phonon coupling and superconductivity", "method": {"name": "An attempt at harmonic phonons and their coupling to the electrons by linear response in r²SCAN, without spin–orbit coupling, and then at the isotropic Eliashberg equations, with an assumed μ* of 0.13, the conventional value (arXiv:cond-mat/9604124), which we take at the phonons' root mean square energy", "program": "dft", "known_error": "In our tests on 39 superconductors it gave 0.3 to 5.5 times the measured transition temperature, and typically 1.3 times, on 20 its λ was typically 1.5 times the value inferred from experiment, and a few metals that hardly superconduct, or don't, got transitions of up to 12 K."}, "notes": ["In our test, V and two compounds of Ni got three to five times their measured transitions, and other crystals that are rich in V, Cr or Ni may too.", "The remaining notes are on the crystal's structure and ground state.", "r²SCAN puts the magnetic metals Cr, Fe and Co too low in energy beside many of their compounds, so one that has been made can seem unstable, most of all where that element is among its competing phases.", "r²SCAN can give a metal moments that are too large, or that the real one lacks, and can choose the wrong order."], "caution": "Some of these results are doubtful; see the notes after them.", "structure": {"cell": {"a": 3.041, "c": 6.212}, "sites": [["Ti", "2g", 0, 0, 0.2431], ["Cr", "1c", 0.5, 0.5, 0], ["Rh", "1d", 0.5, 0.5, 0.5]], "relaxed_in": "r²SCAN", "starting_structure": "a calculated one from the Open Quantum Materials Database"}, "values": {"electron_phonon_coupling_lambda": null, "superconducting_temperature_K": null}, "ground_state": {"method": "r²SCAN", "program": "dft", "energy_above_hull_meV_per_atom": 30, "magnetic_order": "ferromagnetic", "kind_of_order_is_decided_in_this_method": false}, "notes_on_the_results": {"notes": ["No value is given. The ground state has moments, which a run in PBEsol didn't keep, and this calculation is of the crystal without them.", "The run's numbers follow all the same. They may be far off.", "The DFT code relaxed the crystal again in r²SCAN, where its volume is 1.8% smaller. Linear response gave its harmonic phonons and their coupling to the electrons, on a mesh that stands for a supercell 12 Å wide. The electrons' smearing of 0.4 eV, with which the phonons were calculated, can hide a weak charge-density wave. For the sums over the Fermi surface, the phonons and their coupling were interpolated onto a much denser mesh.", "Coupling: λ = 0.38, with 0.74 states per eV per atom at r²SCAN's Fermi level. The phonons that couple have a logarithmic mean of 24.6 meV and a root mean square of 27.1 meV, so λ⟨ω²⟩ = 280 meV². That product goes inversely as the mass of the atoms that move, so it weighs light atoms most, and compares the strength of scattering only between crystals of like masses. The highest phonon is 42.7 meV.", "Phonons under 27.1 meV give half of λ. By wavevector, the 41% of the zone that couples most strongly gives half. The three lowest of the 12 branches give 20%. By the atoms that move, Ti gives 0.18, Cr gives 0.13 and Rh gives 0.08.", "Transition: the isotropic Eliashberg equations give 0.31 K with an assumed repulsion of μ* = 0.13 at the phonons' root mean square energy, 0.82 K with 0.10 and none down to 0.1 K with 0.16. McMillan's formula gives 0.35 K, and Allen and Dynes's 0.36 K.", "The anisotropic equations, which let the gap vary over the Fermi surface as it can in a clean crystal, and follow the density of states away from the Fermi level, give 0.45 K. At a quarter of that temperature, the middle 90% of the states at the Fermi level have gaps of 0.033 to 0.094 meV, a spread of 100% of their mean. With a transition under 1 K, that spread is unsure, and isn't among the values.", "The coupling makes the electrons 1 + λ = 1.38 times as heavy, and with that their heat capacity over the temperature is γ = 9.67 mJ/(mol K²) per formula unit. The bands alone give a plasma energy of E = 4.7 eV and a Fermi speed of v = 0.40 × 10⁶ m/s, in the mean over directions. Without defects, the London penetration depth is then ħc√(1 + λ)/E = 49 nm. Mitrović's fit gives a superconducting gap of Δ = 0.0472 meV for the isotropic transition, and so a coherence length of ħv/(πΔ(1 + λ)) = 1300 nm.", "With an eighth of the points on the mesh for the Fermi surface, λ comes out 2% lower, and the transition within 0.1 K. The full mesh's density of states is within 3% of the converged one. The phonons' own mesh wasn't refined.", "The remaining notes are on the crystal's structure and ground state.", "Learned potentials relaxed some other structures of this formula and put them higher, and DFT didn't calculate them, so one may still be lower.", "The magnetic order is undecided, since the lowest states are too close to rank with confidence."]}, "run_times": {"this_property": ["r²SCAN single point (4 atoms, 144 k-points): 4 s on 4 vCPUs (AMD EPYC).", "r²SCAN relaxation (4 atoms, 648 k-points, 6 steps): 13 s on 4 vCPUs (Intel Xeon).", "r²SCAN relaxation (4 atoms, 3,584 k-points, 3 steps): 10 s on 16 vCPUs (Intel Xeon).", "r²SCAN DFPT electron–phonon coupling with its ground state, Boltzmann resistivity and Eliashberg equations (4 atoms, 864 k-points, 32-point q-mesh, 10,976-point fine k- and q-mesh): 7.4 min on 60 vCPUs (AMD EPYC).", "Together these used 7.4 vCPU-hours."]}}